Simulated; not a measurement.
{"formula": "YAl3", "space_group": "P6_3/mmc", "property": "relaxed structure and ground state", "method": {"name": "BLYP", "program": "dft", "in_general": "The crystal is relaxed with density functional theory in a plane-wave PAW code, using BLYP, a GGA functional, with spin. DFT starts from a learned potential's guess (PET-MAD or PET-OMat) where that lies near the starting structure, and from the starting structure too where the guess goes far. A few collinear magnetic orders are tried wherever a moment survives, and the relaxation keeps the starting symmetry unless such an order lowers it. All this is at 0 K, for perfectly ordered crystals, without zero-point energy, spin–orbit coupling, a Hubbard U or long-range dispersion forces."}, "structure": {"cell": {"a": 6.42, "c": 4.639}, "sites": [["Y", "2c", "1/3", "2/3", 0.25], ["Al", "6h", 0.8562, 0.7124, 0.25]], "relaxed_in": "BLYP", "starting_structure": "a calculated one from the Materials Project", "before_relaxation": {"space_group": "P6_3/mmc", "cell": {"a": 6.266, "c": 4.595}, "sites": [["Y", "2c", "1/3", "2/3", 0.25], ["Al", "6h", 0.8548, 0.7096, 0.25]]}}, "values": {"volume_Å3_per_atom": 20.7, "density_g_per_cm3": 3.41, "formation_energy_eV_per_atom": -0.47, "band_gap_eV": 0.0, "magnetic_order": "none"}, "notes_on_the_results": {"notes": ["Relaxed YAl₃: space group P6_3/mmc, 8 atoms in the primitive cell, 20.70 Å³ per atom, 3.41 g/cm³", "Neighbours: Y has 12 Al (6 at 3.13 and 6 at 3.22 Å) [distorted anticuboctahedron]. Al has 6 Al (2 at 2.77 and 4 at 2.82 Å) and 4 Y (2 at 3.13 and 2 at 3.22 Å).", "Formation energy: −0.470 eV per atom, from hcp Y (space group P6_3/mmc) and fcc Al (space group Fm-3m).", "Magnetism: no moments survive from a start with parallel spins.", "Band gap (BLYP): none, so it is a metal. The density of states at the Fermi level, averaged over about 0.1 eV, is 0.36 per eV per atom."]}, "run_times": {"this_calculation": ["BLYP single point, 4 runs (8 atoms): from 3 s (288 k-points, light settings) to 4 s (288 k-points, spin-polarised, light settings) on 4 vCPUs (AMD EPYC), summing to 15 s.", "BLYP relaxation, 2 runs (8 atoms): 6 s (288 k-points, 5 steps) and 7 s (704 k-points, 4 steps) on 4 vCPUs (AMD EPYC).", "BLYP single point with band energies (8 atoms, 324 k-points, bands at 120 k-points): 6 s on 4 vCPUs (AMD EPYC).", "Together these used 2.3 vCPU-minutes."]}}